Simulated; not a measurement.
{"material": "amorphous SiO₂/largely crystalline HfO₂ with an oxide layer of 75% Ta and 25% Pr", "family": "dipole layers between amorphous silica and largely crystalline hafnia", "design": {"dopant": "Pr", "codopant": "Ta", "share": 75}, "added_cations_1e14_per_cm2": {"Pr": 1.81, "Ta": 5.44}, "method": "Learned potentials made this structure. NEP89 quenched the two films, and PET-MAD relaxed them, and then, with every mass set to 25 u, melted the middle of the stack at 5000 K, held it at 3200 K for 4.5 ps, cooled it to 1400 K in 9 ps and then to 100 K, and relaxed it. r²SCAN in our DFT code at 500 eV (PAW, Γ point, dipole correction) then relaxed it for up to 12 steps, towards 0.12 eV/Å. Atoms tagged 0 stayed where the potentials put them, and those tagged 2 moved as one body. The undoped stacks' and crystalline oxides' values were calculated beforehand in our DFT code, with the same PAW files. A threshold shift is the vacuum step of a blank, which is the same stack with a layer of HfO₂, less this stack's. The learned potential is poor for open 4f shells, so it melted La in place of Pr, and only the DFT relaxation tells the two apart. There Pr is trivalent, with its 4f electrons held in the core, so their levels are left out of the gap.", "check_against_measurements": "This method missed its check: for six elements, differences between mean shifts were 0.32 V off, where 0.25 was allowed and predicting no change gives 0.44. That supports a large change's direction, and not its size. The other quantities are unchecked. No measured shift was compared for Pr.", "limits": "There is no silicon channel, gate metal or fixed charge, and the layer was put at the interface by hand. The potentials have no explicit long-range electrostatics. PET-MAD's energies favour large dipoles more than r²SCAN's do, so it probably exaggerates differences between layers. The slab's free faces can set its gap. The melt's height is fixed by an assumed volume for each oxide, which the added thickness mostly repeats.", "note": "This is one small glass. Its step scatters from glass to glass by 0.6 to 1.2 V, depending on the layer, so only the mean of many is a prediction. A state's shares are as our DFT code divides it among the atoms, and another division would give other shares.", "caution": "Some of these results are doubtful; see the notes after them.", "zero_of_the_shifts": "The blank only adds HfO₂ to HfO₂, which should shift nothing, yet its vacuum step lies 0.26 ± 0.05 V from that of the stack with no layer, for an unknown cause. So the zero of these shifts is unsure by about that much, and those from the blank were mostly more negative than the measured ones. This layer's mean shift is negative from the blank and positive from the stack with no layer, so the calculation doesn't show which way it moves a threshold.", "threshold_shift_of_all_cells_V": {"mean": -0.26, "standard_error": 0.074, "cells": 127, "mean_from_the_stack_with_no_layer": 0.009}, "r2SCAN": {"vacuum_step_hafnia_less_silica_eV": -0.588, "slab_gap_eV": 3.996, "highest_filled_state_shares": {"O": 0.94, "Si": 0.0, "Hf": 0.05, "Pr": 0.0, "Ta": 0.0}, "lowest_empty_state_shares": {"O": 0.36, "Si": 0.0, "Hf": 0.09, "Pr": 0.01, "Ta": 0.54}, "threshold_shift_V": -0.763, "largest_force_left_eV_per_angstrom": 0.079, "dopants": {"Pr": {"effective_coordination_number": 5.95, "oxygen_bond_angstrom": 2.429, "share_of_its_oxygens_on_Si": 0.07, "share_of_its_oxygens_on_Hf": 0.64}, "Ta": {"effective_coordination_number": 4.89, "oxygen_bond_angstrom": 1.943, "share_of_its_oxygens_on_Si": 0.04, "share_of_its_oxygens_on_Hf": 0.68}}, "Si_O_Si_bridges": 47, "oxygens_on_one_Si": 2, "O_O_bonds": 0}, "structure_from_the_learned_potentials": {"cell_angstrom": [10.5, 10.5, 30.0], "elements": "O O O O Si O O Si O Si O Si O O O O O Si Si O O Si Si Si O Si O O O Si O O O Si Si O O O Si O Si O O Si O Si O O Si O O O O O Si O O O O O O Si O Si Si O O O Si O O Si O O Hf O O O O O Hf O Hf Hf O O O Hf Hf O Hf Hf O O Hf Hf O O O O O O O O O Hf O O Hf Hf O O O O O O O Hf O O O Hf Hf Hf O Hf Hf O O O Hf O O O Hf O O O Hf O Hf O Hf O O Pr O O O O O Ta Ta O Ta Pr O O Ta O O O O O O Ta O O Ta O", "tags": "11101010110011101010101001111111010100000111000000000001100111001111000111221212221211212222211111112212122121221211212111211122221221122111212211111111111111111111111111", "positions_angstrom": [[2.421, 5.926, 11.667], [7.866, 8.481, 9.771], [9.782, 2.644, 12.346], [5.884, 2.443, 5.746], [0.598, 2.025, 11.674], [0.564, 1.267, 5.661], [7.176, 2.152, 12.412], [8.22, 1.629, 8.547], [8.627, 6.086, 9.802], [3.644, 5.419, 10.713], [4.979, 0.571, 7.512], [3.121, 4.092, 7.929], [0.223, 5.735, 15.675], [0.696, 9.615, 9.951], [1.306, 8.269, 12.164], [8.508, 2.124, 5.507], [9.462, 9.257, 11.854], [9.2, 8.319, 6.124], [1.476, 8.395, 9.223], [8.0, 7.351, 5.518], [5.755, 0.988, 10.128], [5.835, 0.018, 8.765], [8.028, 8.794, 11.341], [1.862, 1.843, 9.024], [3.276, 1.653, 5.878], [4.357, 7.835, 9.289], [8.257, 1.711, 10.171], [3.124, 5.033, 9.236], [10.183, 6.123, 11.989], [1.072, 6.793, 11.477], [8.028, 4.606, 11.886], [0.875, 7.031, 9.876], [7.012, 6.582, 7.795], [8.643, 6.006, 11.437], [3.934, 6.487, 6.416], [3.002, 8.573, 9.729], [9.583, 1.3, 7.743], [5.411, 6.386, 5.722], [4.66, 1.943, 6.696], [0.157, 7.94, 5.474], [6.974, 6.236, 6.193], [0.881, 0.496, 12.212], [3.147, 1.893, 10.036], [8.342, 3.281, 12.796], [1.915, 0.639, 7.932], [9.534, 1.0, 6.14], [1.792, 3.168, 8.061], [2.84, 7.321, 5.557], [8.152, 7.243, 8.755], [7.395, 0.229, 8.358], [2.162, 9.77, 5.671], [4.149, 7.168, 7.858], [7.429, 4.682, 5.875], [3.195, 5.057, 6.641], [1.643, 8.293, 6.054], [4.162, 1.726, 12.575], [4.677, 6.699, 10.455], [9.048, 9.944, 5.873], [7.467, 2.858, 7.788], [7.744, 7.31, 12.033], [4.21, 4.033, 11.316], [7.04, 1.132, 11.148], [4.41, 3.12, 7.786], [1.981, 0.748, 6.287], [3.399, 2.627, 11.492], [0.576, 1.931, 10.036], [5.45, 9.006, 9.144], [1.892, 2.928, 12.067], [7.337, 3.072, 6.18], [9.196, 7.953, 7.727], [1.437, 8.235, 7.651], [0.508, 9.571, 11.576], [3.656, 2.172, 17.435], [8.53, 5.703, 19.847], [2.191, 0.45, 24.098], [0.439, 6.849, 24.522], [6.524, 8.706, 17.622], [2.195, 9.697, 22.513], [1.615, 3.46, 18.5], [5.692, 9.704, 22.51], [9.19, 0.451, 24.096], [5.692, 7.177, 22.711], [9.163, 4.601, 15.998], [5.691, 0.454, 24.094], [5.128, 6.931, 15.801], [0.054, 2.933, 16.166], [5.691, 1.927, 22.704], [9.358, 1.786, 17.365], [7.443, 8.291, 22.994], [7.442, 4.408, 24.467], [5.691, 5.703, 24.099], [0.443, 3.036, 22.996], [3.943, 4.408, 24.47], [0.31, 3.308, 20.914], [5.563, 2.571, 16.959], [9.157, 0.202, 20.632], [2.386, 1.528, 15.162], [3.965, 9.843, 13.957], [0.606, 0.628, 20.765], [8.1, 6.183, 16.519], [0.442, 4.406, 24.467], [9.192, 7.172, 22.701], [9.064, 1.787, 19.344], [7.445, 6.851, 24.521], [7.784, 8.285, 20.863], [7.442, 3.041, 22.993], [2.192, 7.169, 22.708], [5.68, 3.481, 18.893], [3.94, 8.289, 22.997], [9.037, 3.825, 20.015], [7.442, 9.658, 24.469], [0.44, 9.656, 24.464], [7.239, 3.304, 20.868], [2.192, 1.919, 22.706], [0.641, 8.267, 20.91], [3.552, 8.392, 20.718], [3.94, 6.849, 24.526], [5.374, 4.86, 20.325], [9.193, 1.922, 22.706], [4.744, 3.085, 15.009], [4.025, 3.238, 20.868], [2.054, 4.158, 20.316], [3.941, 3.04, 22.995], [2.152, 7.24, 19.598], [8.893, 3.807, 17.883], [2.316, 10.227, 20.525], [2.191, 5.7, 24.099], [5.691, 4.455, 22.512], [3.941, 1.599, 24.522], [3.943, 9.658, 24.471], [5.71, 1.768, 20.11], [7.44, 1.601, 24.519], [9.189, 9.7, 22.511], [2.619, 4.37, 15.982], [6.396, 6.598, 17.284], [9.192, 4.449, 22.509], [0.442, 1.598, 24.525], [3.504, 5.664, 20.144], [9.501, 7.386, 20.028], [0.877, 5.798, 20.15], [9.191, 5.702, 24.093], [8.939, 10.205, 16.814], [0.442, 8.286, 22.993], [2.194, 4.448, 22.514], [5.886, 6.471, 19.241], [5.813, 9.042, 19.928], [0.706, 0.777, 17.508], [2.91, 6.604, 14.763], [0.989, 8.595, 16.054], [1.889, 9.292, 18.768], [6.025, 0.857, 18.323], [6.948, 10.235, 16.505], [4.386, 5.078, 15.178], [7.52, 1.787, 16.463], [2.005, 2.773, 16.772], [5.247, 7.98, 13.767], [8.396, 3.777, 14.326], [0.118, 7.486, 18.278], [1.67, 6.807, 16.111], [7.092, 10.063, 11.732], [5.672, 4.687, 16.652], [7.14, 0.516, 20.729], [4.114, 0.56, 20.352], [2.645, 6.705, 17.695], [6.874, 9.271, 14.974], [4.013, 1.137, 14.409], [5.319, 0.723, 15.814], [9.397, 9.407, 19.157], [0.233, 9.411, 17.631], [5.054, 5.541, 13.571]]}, "structure_after_r2SCAN": {"cell_angstrom": [10.5, 10.5, 30.0], "elements": "O O O O Si O O Si O Si O Si O O O O O Si Si O O Si Si Si O Si O O O Si O O O Si Si O O O Si O Si O O Si O Si O O Si O O O O O Si O O O O O O Si O Si Si O O O Si O O Si O O Hf O O O O O Hf O Hf Hf O O O Hf Hf O Hf Hf O O Hf Hf O O O O O O O O O Hf O O Hf Hf O O O O O O O Hf O O O Hf Hf Hf O Hf Hf O O O Hf O O O Hf O O O Hf O Hf O Hf O O Pr O O O O O Ta Ta O Ta Pr O O Ta O O O O O O Ta O O Ta O", "tags": "11101010110011101010101001111111010100000111000000000001100111001111000111221212221211212222211111112212122121221211212111211122221221122111212211111111111111111111111111", "positions_angstrom": [[2.424, 5.862, 11.654], [7.862, 8.469, 9.772], [9.831, 2.633, 12.306], [5.884, 2.443, 5.746], [0.649, 1.979, 11.686], [0.564, 1.267, 5.661], [7.201, 2.116, 12.388], [8.22, 1.629, 8.547], [8.632, 6.074, 9.788], [3.646, 5.372, 10.698], [4.979, 0.571, 7.512], [3.121, 4.092, 7.929], [0.53, 5.19, 15.388], [0.68, 9.581, 9.95], [1.328, 8.226, 12.145], [8.508, 2.124, 5.507], [9.473, 9.168, 11.862], [9.2, 8.319, 6.124], [1.483, 8.377, 9.225], [8.0, 7.351, 5.518], [5.768, 0.992, 10.106], [5.835, 0.018, 8.765], [8.03, 8.769, 11.343], [1.862, 1.843, 9.024], [3.276, 1.653, 5.878], [4.36, 7.827, 9.296], [8.27, 1.708, 10.161], [3.112, 5.045, 9.218], [10.192, 6.103, 11.964], [1.091, 6.756, 11.461], [8.065, 4.572, 11.895], [0.904, 6.998, 9.858], [7.012, 6.582, 7.795], [8.659, 5.97, 11.42], [3.934, 6.487, 6.416], [3.007, 8.566, 9.734], [9.583, 1.3, 7.743], [5.411, 6.386, 5.722], [4.66, 1.943, 6.696], [0.157, 7.94, 5.474], [6.974, 6.236, 6.193], [0.861, 0.444, 12.215], [3.173, 1.852, 9.974], [8.376, 3.217, 12.762], [1.915, 0.639, 7.932], [9.534, 1.0, 6.14], [1.792, 3.168, 8.061], [2.84, 7.321, 5.557], [8.152, 7.243, 8.755], [7.395, 0.229, 8.358], [2.162, 9.77, 5.671], [4.149, 7.168, 7.858], [7.429, 4.682, 5.875], [3.195, 5.057, 6.641], [1.643, 8.293, 6.054], [4.301, 1.56, 12.377], [4.676, 6.673, 10.458], [9.048, 9.944, 5.873], [7.467, 2.858, 7.788], [7.717, 7.262, 12.006], [4.223, 3.967, 11.235], [7.05, 1.115, 11.122], [4.41, 3.12, 7.786], [1.981, 0.748, 6.287], [3.465, 2.536, 11.438], [0.602, 1.92, 10.048], [5.451, 9.001, 9.14], [1.983, 2.818, 12.082], [7.337, 3.072, 6.18], [9.196, 7.953, 7.727], [1.437, 8.235, 7.651], [0.509, 9.519, 11.579], [3.963, 1.657, 17.105], [8.71, 4.962, 19.651], [2.397, -0.336, 23.789], [0.645, 6.063, 24.213], [6.812, 8.15, 17.41], [2.401, 8.911, 22.205], [1.862, 2.788, 18.189], [5.898, 8.918, 22.201], [9.396, -0.334, 23.787], [5.898, 6.391, 22.402], [9.486, 4.128, 15.921], [5.897, -0.332, 23.786], [5.476, 6.417, 15.629], [0.343, 2.396, 15.881], [5.897, 1.141, 22.396], [9.689, 1.188, 17.105], [7.649, 7.505, 22.685], [7.648, 3.623, 24.158], [5.897, 4.918, 23.79], [0.649, 2.251, 22.687], [4.149, 3.622, 24.162], [0.567, 2.546, 20.619], [5.888, 2.044, 16.664], [9.314, -0.618, 20.306], [2.665, 0.992, 14.876], [4.294, 9.475, 13.484], [0.768, -0.175, 20.487], [8.521, 5.709, 16.612], [0.648, 3.621, 24.158], [9.398, 6.386, 22.392], [9.293, 1.042, 19.067], [7.651, 6.065, 24.212], [8.065, 7.612, 20.52], [7.648, 2.255, 22.684], [2.398, 6.384, 22.399], [5.94, 2.874, 18.609], [4.146, 7.503, 22.689], [9.262, 3.086, 19.81], [7.648, 8.873, 24.16], [0.646, 8.87, 24.156], [7.448, 2.522, 20.583], [2.398, 1.134, 22.398], [0.825, 7.484, 20.6], [3.755, 7.677, 20.438], [4.146, 6.064, 24.217], [5.594, 4.189, 20.061], [9.399, 1.137, 22.398], [5.054, 2.623, 14.777], [4.259, 2.506, 20.552], [2.276, 3.443, 20.024], [4.147, 2.254, 22.687], [2.384, 6.527, 19.302], [9.255, 3.172, 17.718], [2.53, 9.529, 20.254], [2.397, 4.914, 23.791], [5.897, 3.669, 22.203], [4.147, 0.814, 24.213], [4.149, 8.872, 24.162], [5.917, 1.092, 19.775], [7.646, 0.815, 24.211], [9.395, 8.914, 22.202], [2.918, 3.906, 15.72], [6.71, 6.046, 17.137], [9.398, 3.664, 22.201], [0.648, 0.812, 24.216], [3.719, 4.947, 19.87], [9.752, 6.622, 19.624], [1.088, 5.054, 19.792], [9.397, 4.917, 23.784], [9.218, 9.622, 16.521], [0.648, 7.5, 22.684], [2.4, 3.663, 22.206], [6.078, 5.865, 19.03], [5.99, 8.362, 19.687], [0.995, 0.136, 17.225], [3.257, 6.166, 14.552], [1.304, 8.016, 15.77], [2.125, 8.621, 18.503], [6.262, 0.255, 17.971], [7.234, 9.693, 16.29], [4.731, 4.615, 14.978], [7.838, 1.226, 16.217], [2.314, 2.262, 16.436], [5.48, 7.505, 13.612], [8.441, 3.586, 14.316], [0.504, 6.773, 17.931], [1.983, 6.237, 15.892], [7.124, 10.058, 11.697], [6.056, 4.17, 16.408], [7.313, -0.218, 20.386], [4.349, -0.173, 20.034], [3.041, 6.123, 17.43], [7.126, 8.719, 14.752], [4.313, 0.7, 14.118], [5.634, 0.225, 15.476], [9.646, 8.635, 18.785], [0.51, 8.793, 17.341], [5.378, 5.093, 13.37]]}, "notes_on_the_results": {"known_limit": "Where our DFT code holds a lanthanide's 4f shell in the core, it uses pslibrary's PAW files with an added f projector. That projector was set by agreement with VASP, so a repeat in VASP isn't wholly independent. "}, "run_times": ["melt and quench of 2 cells with the learned potential PET-MAD, 64 runs (170 atoms): 3,091 to 5,997 s each on 4 vCPUs (AMD EPYC, Intel Xeon).", "r²SCAN relaxation in our DFT code, 128 runs (170 atoms): 136 to 836 s each on 16 vCPUs (AMD EPYC, Intel Xeon).", "HSE06 single point in our DFT code, 4 runs (170 atoms): 491 to 578 s each on 16 vCPUs (AMD EPYC)."]}